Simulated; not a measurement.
{"molecule": "RuCl3(OH)", "what": "How trichloro(hydroxo)ruthenium ionises, takes up an electron and breaks into ions, in the gas", "formula": "HCl3ORu", "ligands": {"OH": "hydroxo"}, "about": "Each species is calculated as one molecule in vacuum, in its lowest form found. Molecules are chosen to fill series, and some have never been made.", "series": ["The ions of MCl3(OH), in the gas", "The ions of RuCl3X, in the gas", "The ions of RuClₙ(OH), in the gas", "The ions of RuCl₄₋ₙ(OH)ₙ, in the gas", "Ions by the loss of Cl from MCl3(OH), in the gas", "Ions by the loss of Cl from RuCl3X, in the gas", "Ions by the loss of Cl from RuClₙ(OH), in the gas", "Ions by the loss of OH from MCl3(OH), in the gas", "Ions by the loss of X from RuCl3X, in the gas", "Ions by the loss of OH from RuClₙ(OH), in the gas"], "method": {"program": "PySCF 2.15.1, with density fitting. Our own code converges most of its orbitals, by direct minimisation, moves the atoms, and does some of its sums in a faster order.", "structures": "Relaxed in ωB97X-D3(BJ) and def2-TZVP (def2-SVP on C and H past 12 atoms), with core potentials beyond Kr, and with diffuse s and p functions for an anion. Differences of its forces gave the harmonic vibrations. Hirshfeld's charges and spins rest on spherical, spin-restricted Hartree–Fock atoms in their ground configurations, with fractional fillings.", "search": "A neutral's shapes, conformers and spins were searched with the learned potential OrbMol-v2, and then with DFT. Each ion was relaxed in its likely spins, first in def2-SVP, from the neutral's structure, from forms that the potential proposed and, with up to 8 atoms, from stretched and bent ones. It's the lowest form that any start reached, even if its bonds changed. Other isomers weren't searched for, and may lie lower.", "energies": "Differences of single points on those structures, with all electrons and scalar relativity (X2C), in x2c-TZVPPall with diffuse s, p and d functions (on H, x2c-TZVPall with a diffuse s). Each electronic state is the lowest found in ωB97X-D3(BJ), and the other methods start from it. Open shells are unrestricted, and so is a singlet where that was found to lower it. The main method is ωB97M-V, whose VV10 term is added after convergence, and B2GP-PLYP is a double hybrid. Each species has the spin that is lowest in ωB97M-V, unless all three other functionals put another lower. PBE0, and r²SCAN more so, tend to spread a hole or an extra electron too widely, which makes such ions too stable. An anion counts only if it holds its electron, in ωB97M-V and at its own structure, since the energy of one that doesn't depends on the basis.", "CCSD(T)": "On BHandHLYP's determinant of the same state, in x2c-QZVPPall with diffuse s to f functions (on H, x2c-TZVPPall with diffuse s and p). The empty orbitals are cut to the natural ones with fillings over about 10⁻⁴, and MP2 adds the rest. The valence is correlated, with the outer core of groups 1 to 12 and the filled d shell of groups 13 and 14. It isn't extrapolated to a complete basis.", "shared_terms": "Every method's value includes the same spin–orbit shift, from two-component X2C with Boettger's screening, in a split-valence basis, with 30% exact and 70% non-collinear Slater exchange, whose spin part is scaled where a transition metal's spin would otherwise change. In tests that scaling itself lowered a state by up to 0.14 eV (2% of an ionisation energy), and which states had it isn't recorded. The shift can also miss much of a degenerate level's lowering, which matters most in small radicals of heavy metals. Adiabatic values and thresholds are for 0 K, with the same unscaled zero-point energies. Vertical ones have none. An affinity is positive where the anion lies below the neutral.", "neutrals_whose_search_was_refined_in_PBE0-D3(BJ)_in_dft": ["RuCl3", "OH"]}, "checks_against_measurements": ["On 24 measured vertical ionisation energies of transition metals' compounds (d⁰ and d¹⁰ halides and oxides, metallocenes and two carbonyls), ωB97M-V is off by a mean of 0.22 eV (2.3%), which passes the limit of 5% that was set beforehand, as do its trends. It had no case like this one, so this counts as unchecked.", "On 23 measured adiabatic ionisation energies of transition metals' compounds (small oxides, carbonyls, Cp compounds and three monofluorides), ωB97M-V is off by a mean of 0.22 eV (2.9%), which passes the limit of 5% that was set beforehand, as do its trends. It had no case like this one, so this counts as unchecked.", "On 36 measured adiabatic electron affinities of transition metals' compounds (mostly oxides and carbonyls, with only two halides), ωB97M-V is off by a mean of 0.20 eV (9.8%), which passes the limit of 12% that was set beforehand, as do its trends. It had no case like this one, so this counts as unchecked.", "On 14 measured vertical detachment energies (two thirds of them of metal halides' closed-shell anions), ωB97M-V is off by a mean of 0.13 eV (2.7%), but that is too few to judge. It gave no value for 1 more. Its mean signed error is -2.0%, and its largest is 0.22 eV. Its differences between related molecules are 17% off, and 5 of the 5 that are clearly not zero have the right sign. The other methods' mean errors are PBE0-D3(BJ) 11.1% on 14, r²SCAN-D4 15.0% on 14, B2GP-PLYP-D3(BJ) 5.4% on 14, CCSD(T) 1.2% on 14.", "On 16 measured thresholds of dissociative ionisation (of halomethanes, three hydrides and three carbonyls), ωB97M-V is off by a mean of 0.25 eV (2.1%), which passes the limit of 3% that was set beforehand, as do its trends. It had no case like this one, so this counts as unchecked.", "Vertical affinities and the other thresholds have no check of their own."], "check_of_the_search": "120 of these molecules, of up to 25 atoms, were drawn at random and calculated again from other starts, with twice the search. Of 63 main-group ones, 59 kept their ionisation energies and adiabatic affinity within 0.05 eV (about 0.5% of an ionisation energy), and in 1 a value changed by over 0.2 eV or only one search found the ion. Of 57 with a transition metal, 54 kept their ionisation energies and adiabatic affinity within 0.05 eV (about 0.5% of an ionisation energy), and in none a value changed by over 0.2 eV or only one search found the ion.", "check_in_a_second_code": "Psi4 1.11 repeated ωB97M-V's single points for 56 small molecules drawn at random, from its own first guess and with no search for the electronic state. Of 99 adiabatic ionisation energies and affinities, 88 agree within 0.02 eV (about 0.2% of an ionisation energy, or 1% of an affinity), and 9 differ by over 0.1 eV. In 8 of those Psi4's total energies are the higher, as they would be if it stopped in a higher state. The median difference is 0.3 meV. ", "doubts": ["Some of these results are doubtful; see the notes after them."], "ionisation": {"vertical_ionisation_energy": {"eV": {"ωB97M-V": 9.76, "PBE0-D3(BJ)": 9.41, "r²SCAN-D4": 9.04, "B2GP-PLYP-D3(BJ)": 9.22, "CCSD(T)": 9.46}, "agreement": "They agree on its sign, and span 0.72 eV (7% of ωB97M-V's).", "of_which_eV": {"spin–orbit": 0.0}}, "adiabatic_ionisation_energy": {"eV": {"ωB97M-V": 9.63, "PBE0-D3(BJ)": 9.28, "r²SCAN-D4": 8.97, "B2GP-PLYP-D3(BJ)": 9.17, "CCSD(T)": 9.43}, "agreement": "They agree on its sign, and span 0.66 eV (7% of ωB97M-V's).", "of_which_eV": {"zero-point": 0.0, "spin–orbit": 0.01}}, "the_ion's_relaxation_from_the_neutral's_structure_in_ωB97M-V_eV": -0.13, "the_orbital_that_is_emptied_in_ωB97M-V": {"percent_on": {"Ru 4d": 58, "Cl 3p": 38}, "rms_radius_Å": 1.7, "without_that_electron_it_is_a": "doublet"}}, "attachment": {"vertical_electron_affinity": {"eV": {"ωB97M-V": 2.74, "PBE0-D3(BJ)": 2.59, "r²SCAN-D4": 2.36, "B2GP-PLYP-D3(BJ)": 2.4, "CCSD(T)": 2.58}, "agreement": "They agree on its sign, and span 0.38 eV (14% of ωB97M-V's).", "of_which_eV": {"spin–orbit": 0.02}}, "adiabatic_electron_affinity": {"eV": {"ωB97M-V": 3.96, "PBE0-D3(BJ)": 3.86, "r²SCAN-D4": 3.79, "B2GP-PLYP-D3(BJ)": 3.7, "CCSD(T)": 3.96}, "agreement": "They agree on its sign, and span 0.26 eV (7% of ωB97M-V's).", "of_which_eV": {"zero-point": 0.04, "spin–orbit": -0.01}}, "anion's_vertical_detachment_energy": {"eV": {"ωB97M-V": 4.66, "PBE0-D3(BJ)": 4.24, "r²SCAN-D4": 3.98, "B2GP-PLYP-D3(BJ)": 4.31, "CCSD(T)": 4.45}, "agreement": "They agree on its sign, and span 0.68 eV (15% of ωB97M-V's).", "of_which_eV": {"spin–orbit": 0.01}}, "the_ion's_relaxation_from_the_neutral's_structure_in_ωB97M-V_eV": -1.21, "the_extra_electron's_orbital_in_the_relaxed_anion_in_ωB97M-V": {"percent_on": {"Ru 4d": 81, "Ru 5s": 10, "Cl 3p": 6}, "rms_radius_Å": 1.2, "without_that_electron_it_is_a": "quintet"}}, "breaking": {"a_threshold_is": "The least energy that an electron has to bring, for two parts at rest in their lowest forms. An ion can appear later than that, since no barrier or rate of breaking is calculated, and attachment happens only at the molecule's resonances, which aren't calculated either. A negative threshold means that the step gives out energy. To break a bond into neutrals or an ion pair, an electron usually has to excite the molecule first, which can take several eV more than the energy given. Only the breaks that are listed were calculated, and another, such as one within a ligand or the loss of H2 or HX, may need less.", "breaks": [{"parts": [{"species": "RuCl2(OH)", "name": "dichloro(hydroxo)ruthenium", "spins": {"RuCl2(OH)": "quartet", "RuCl2(OH)⁺": "triplet", "RuCl2(OH)⁻": "quintet"}, "in_ωB97M-V_eV": {"adiabatic ionisation energy": 9.28, "adiabatic electron affinity": 3.1}}, {"species": "Cl", "name": "chlorine atom", "spins": {"Cl": "doublet", "Cl⁺": "triplet", "Cl⁻": "singlet"}, "in_ωB97M-V_eV": {"adiabatic ionisation energy": 12.99, "adiabatic electron affinity": 3.59}}], "thresholds": [{"bond dissociation energy at 0 K": "RuCl3(OH) → RuCl2(OH) + Cl", "eV": {"ωB97M-V": 2.48, "PBE0-D3(BJ)": 2.5, "r²SCAN-D4": 2.67, "B2GP-PLYP-D3(BJ)": 2.72, "CCSD(T)": 2.54}, "agreement": "They agree on its sign, and span 0.24 eV (10% of ωB97M-V's).", "of_which_eV": {"zero-point": -0.09, "spin–orbit": -0.05}}, {"dissociative ionisation": "e⁻ + RuCl3(OH) → RuCl2(OH)⁺ + Cl + 2 e⁻", "eV": {"ωB97M-V": 11.76, "PBE0-D3(BJ)": 11.59, "r²SCAN-D4": 11.52, "B2GP-PLYP-D3(BJ)": 11.63, "CCSD(T)": 11.66}, "agreement": "They agree on its sign, and span 0.24 eV (2% of ωB97M-V's).", "of_which_eV": {"zero-point": -0.05, "spin–orbit": -0.04}, "dissociation_energy_of_RuCl3(OH)⁺_into_these_in_ωB97M-V_eV": 2.13}, {"dissociative ionisation": "e⁻ + RuCl3(OH) → RuCl2(OH) + Cl⁺ + 2 e⁻", "eV": {"ωB97M-V": 15.47, "PBE0-D3(BJ)": 15.48, "r²SCAN-D4": 15.7, "B2GP-PLYP-D3(BJ)": 15.6, "CCSD(T)": 15.44}, "agreement": "They agree on its sign, and span 0.26 eV (2% of ωB97M-V's).", "of_which_eV": {"zero-point": -0.09, "spin–orbit": -0.02}, "dissociation_energy_of_RuCl3(OH)⁺_into_these_in_ωB97M-V_eV": 5.84}, {"dissociative attachment": "e⁻ + RuCl3(OH) → RuCl2(OH)⁻ + Cl", "eV": {"ωB97M-V": -0.62, "PBE0-D3(BJ)": -0.35, "r²SCAN-D4": -0.01, "B2GP-PLYP-D3(BJ)": -0.28, "CCSD(T)": -0.58}, "agreement": "They leave its sign open, as one is within 0.05 eV of zero, and span 0.61 eV (98% of ωB97M-V's).", "of_which_eV": {"zero-point": -0.12, "spin–orbit": -0.03}, "dissociation_energy_of_RuCl3(OH)⁻_into_these_in_ωB97M-V_eV": 3.34}, {"dissociative attachment": "e⁻ + RuCl3(OH) → RuCl2(OH) + Cl⁻", "eV": {"ωB97M-V": -1.11, "PBE0-D3(BJ)": -1.02, "r²SCAN-D4": -0.9, "B2GP-PLYP-D3(BJ)": -0.79, "CCSD(T)": -0.99}, "agreement": "They agree on its sign, and span 0.32 eV (29% of ωB97M-V's).", "of_which_eV": {"zero-point": -0.09, "spin–orbit": -0.01}, "dissociation_energy_of_RuCl3(OH)⁻_into_these_in_ωB97M-V_eV": 2.85}, {"ion pair": "e⁻ + RuCl3(OH) → RuCl2(OH)⁺ + Cl⁻ + e⁻", "eV": {"ωB97M-V": 8.18, "PBE0-D3(BJ)": 8.07, "r²SCAN-D4": 7.95, "B2GP-PLYP-D3(BJ)": 8.12, "CCSD(T)": 8.13}, "agreement": "They agree on its sign, and span 0.23 eV (3% of ωB97M-V's).", "of_which_eV": {"zero-point": -0.05, "spin–orbit": 0.0}}]}, {"parts": [{"species": "RuCl3", "name": "ruthenium trichloride", "spins": {"RuCl3": "quartet", "RuCl3⁺": "triplet", "RuCl3⁻": "quintet"}, "in_ωB97M-V_eV": {"adiabatic ionisation energy": 9.7, "adiabatic electron affinity": 3.87}}, {"species": "OH", "name": "hydroxyl radical", "spins": {"OH": "doublet", "OH⁺": "triplet", "OH⁻": "singlet"}, "in_ωB97M-V_eV": {"adiabatic ionisation energy": 12.98, "adiabatic electron affinity": 1.7}}], "thresholds": [{"bond dissociation energy at 0 K": "RuCl3(OH) → RuCl3 + OH", "eV": {"ωB97M-V": 2.59, "PBE0-D3(BJ)": 2.51, "r²SCAN-D4": 2.64, "B2GP-PLYP-D3(BJ)": 2.77, "CCSD(T)": 2.66}, "agreement": "They agree on its sign, and span 0.26 eV (10% of ωB97M-V's).", "of_which_eV": {"zero-point": -0.17, "spin–orbit": 0.0}}, {"dissociative ionisation": "e⁻ + RuCl3(OH) → RuCl3⁺ + OH + 2 e⁻", "eV": {"ωB97M-V": 12.29, "PBE0-D3(BJ)": 11.99, "r²SCAN-D4": 11.89, "B2GP-PLYP-D3(BJ)": 12.06, "CCSD(T)": 12.17}, "agreement": "They agree on its sign, and span 0.40 eV (3% of ωB97M-V's).", "of_which_eV": {"zero-point": -0.16, "spin–orbit": 0.0}, "dissociation_energy_of_RuCl3(OH)⁺_into_these_in_ωB97M-V_eV": 2.66}, {"dissociative ionisation": "e⁻ + RuCl3(OH) → RuCl3 + OH⁺ + 2 e⁻", "eV": {"ωB97M-V": 15.56, "PBE0-D3(BJ)": 15.46, "r²SCAN-D4": 15.64, "B2GP-PLYP-D3(BJ)": 15.7, "CCSD(T)": 15.58}, "agreement": "They agree on its sign, and span 0.24 eV (2% of ωB97M-V's).", "of_which_eV": {"zero-point": -0.22, "spin–orbit": 0.0}, "dissociation_energy_of_RuCl3(OH)⁺_into_these_in_ωB97M-V_eV": 5.93}, {"dissociative attachment": "e⁻ + RuCl3(OH) → RuCl3⁻ + OH", "eV": {"ωB97M-V": -1.28, "PBE0-D3(BJ)": -1.08, "r²SCAN-D4": -0.73, "B2GP-PLYP-D3(BJ)": -0.89, "CCSD(T)": -1.16}, "agreement": "They agree on its sign, and span 0.55 eV (43% of ωB97M-V's).", "of_which_eV": {"zero-point": -0.2, "spin–orbit": 0.01}, "dissociation_energy_of_RuCl3(OH)⁻_into_these_in_ωB97M-V_eV": 2.68}, {"dissociative attachment": "e⁻ + RuCl3(OH) → RuCl3 + OH⁻", "eV": {"ωB97M-V": 0.88, "PBE0-D3(BJ)": 0.93, "r²SCAN-D4": 1.03, "B2GP-PLYP-D3(BJ)": 1.03, "CCSD(T)": 0.88}, "agreement": "They agree on its sign, and span 0.15 eV (17% of ωB97M-V's).", "of_which_eV": {"zero-point": -0.17, "spin–orbit": 0.0}, "dissociation_energy_of_RuCl3(OH)⁻_into_these_in_ωB97M-V_eV": 4.84}, {"ion pair": "e⁻ + RuCl3(OH) → RuCl3⁺ + OH⁻ + e⁻", "eV": {"ωB97M-V": 10.58, "PBE0-D3(BJ)": 10.41, "r²SCAN-D4": 10.28, "B2GP-PLYP-D3(BJ)": 10.33, "CCSD(T)": 10.39}, "agreement": "They agree on its sign, and span 0.30 eV (3% of ωB97M-V's).", "of_which_eV": {"zero-point": -0.16, "spin–orbit": 0.0}}]}], "notes": ["In ωB97M-V the lowest dissociative ionisation here is e⁻ + RuCl3(OH) → RuCl2(OH)⁺ + Cl + 2 e⁻, at 11.76 eV. It's the lowest in the other methods too.", "In ωB97M-V the lowest dissociative attachment here is e⁻ + RuCl3(OH) → RuCl3⁻ + OH, at -1.28 eV. Another is lower in r²SCAN-D4."]}, "structures": [{"species": "RuCl3(OH)", "spin": "singlet", "spins_relaxed": ["singlet", "triplet", "quintet"], "electronic_energies_of_other_low_spins_over_this_one_eV": {"triplet": {"ωB97M-V": 0.36, "PBE0-D3(BJ)": 0.24, "r²SCAN-D4": 0.18, "B2GP-PLYP-D3(BJ)": 0.36}, "quintet": {"ωB97M-V": 0.44, "PBE0-D3(BJ)": 0.18, "r²SCAN-D4": 0.03, "B2GP-PLYP-D3(BJ)": 0.38}}, "starts_relaxed": {"by the learned potential": 78, "by DFT": 17}, "in_ωB97X-D3(BJ)": {"parts": [{"part": "Ru", "count": 1, "Hirshfeld_charge_e": 0.58}, {"part": "Cl", "count": 1, "distances_Å": {"Ru–Cl": 2.215}, "Hirshfeld_charge_e": -0.2}, {"part": "Cl", "count": 2, "distances_Å": {"Ru–Cl": 2.166}, "Hirshfeld_charge_e": -0.14}, {"part": "OH", "count": 1, "distances_Å": {"Ru–O": 1.804}, "Hirshfeld_charge_e": -0.1}], "angles_degrees": {"Cl–Ru–Cl": [99, 119], "Cl–Ru–O": [95, 118]}, "zero_point_energy_eV": 0.503, "harmonic_wavenumbers_cm⁻¹": "104 114 126 154 169 421 432 473 602 769 1043 3707", "atoms_Å": "Ru 0.000 0.000 0.000; Cl -0.604 -2.083 0.446; Cl -1.643 1.048 0.945; Cl 0.074 -0.119 -2.161; O 1.560 -0.102 0.901; H 1.653 -0.992 1.284"}}, {"species": "RuCl3(OH)⁺", "spin": "doublet", "⟨S²⟩_in_ωB97M-V": 0.76, "spins_relaxed": ["doublet", "quartet"], "electronic_energies_of_other_low_spins_over_this_one_eV": {"quartet": {"ωB97M-V": 0.41, "PBE0-D3(BJ)": 0.28, "r²SCAN-D4": 0.19, "B2GP-PLYP-D3(BJ)": 0.36}}, "starts_relaxed": {"by the learned potential": 28, "by DFT": 16}, "in_ωB97X-D3(BJ)": {"parts": [{"part": "Ru", "count": 1, "Hirshfeld_charge_e": 0.75, "Hirshfeld_spin": 0.61}, {"part": "Cl", "count": 1, "distances_Å": {"Ru–Cl": 2.141}, "Hirshfeld_charge_e": 0.04, "Hirshfeld_spin": 0.15}, {"part": "Cl", "count": 2, "distances_Å": {"Ru–Cl": 2.113}, "Hirshfeld_charge_e": 0.08, "Hirshfeld_spin": 0.1}, {"part": "OH", "count": 1, "distances_Å": {"Ru–O": 1.785}, "Hirshfeld_charge_e": 0.04, "Hirshfeld_spin": 0.06}], "angles_degrees": {"Cl–Ru–Cl": [103, 121], "Cl–Ru–O": [100, 112, 113]}, "zero_point_energy_eV": 0.499, "harmonic_wavenumbers_cm⁻¹": "109 117 130 133 174 436 467 469 518 806 1024 3660", "atoms_Å": "Ru 0.000 0.000 0.000; Cl -0.509 -2.050 0.348; Cl -1.576 1.054 0.932; Cl 0.294 0.079 -2.091; O 1.530 0.113 0.912; H 1.806 -0.716 1.352"}}, {"species": "RuCl3(OH)⁻", "spin": "quartet", "⟨S²⟩_in_ωB97M-V": 3.76, "spins_relaxed": ["doublet", "quartet", "sextet"], "electronic_energies_of_other_low_spins_over_this_one_eV": {"doublet": {"ωB97M-V": 0.41, "PBE0-D3(BJ)": 0.54, "r²SCAN-D4": 0.62, "B2GP-PLYP-D3(BJ)": 0.58}}, "starts_relaxed": {"by the learned potential": 72, "by DFT": 25}, "in_ωB97X-D3(BJ)": {"parts": [{"part": "Ru", "count": 1, "Hirshfeld_charge_e": 0.4, "Hirshfeld_spin": 2.43}, {"part": "Cl", "count": 1, "distances_Å": {"Ru–Cl": 2.322}, "Hirshfeld_charge_e": -0.37, "Hirshfeld_spin": 0.09}, {"part": "Cl", "count": 1, "distances_Å": {"Ru–Cl": 2.3}, "Hirshfeld_charge_e": -0.38, "Hirshfeld_spin": 0.13}, {"part": "Cl", "count": 1, "distances_Å": {"Ru–Cl": 2.281}, "Hirshfeld_charge_e": -0.35, "Hirshfeld_spin": 0.14}, {"part": "OH", "count": 1, "distances_Å": {"Ru–O": 1.903}, "Hirshfeld_charge_e": -0.29, "Hirshfeld_spin": 0.2}], "angles_degrees": {"Cl–Ru–Cl": [91, 93, 176], "Cl–Ru–O": [86, 90, 177]}, "zero_point_energy_eV": 0.466, "harmonic_wavenumbers_cm⁻¹": "44 147 148 154 241 300 346 356 429 627 871 3853", "atoms_Å": "Ru 0.000 0.000 0.000; Cl -0.353 -1.333 1.868; Cl -2.182 0.724 0.061; Cl 0.480 1.263 -1.838; O 1.788 -0.650 0.022; H 1.894 -1.267 0.755"}}], "notes_on_the_results": {"doubts": ["CCSD(T) is unsure, since its triples move it by 0.86 eV for e⁻ + RuCl3(OH) → RuCl3⁻ + OH (and over 0.6 eV for 1 more threshold).", "The doublet of RuCl2(OH) lies too close to its quartet to be sure of its spin."]}, "run_times": ["search over shapes, conformers and spins, with the learned potential OrbMol-v2, 2 runs (5 to 6 atoms): 25 to 35 s each on 4 vCPUs (AMD EPYC).", "ωB97X-D3(BJ) relaxations of a neutral species, with its vibrations, and its single points in four functionals and with spin–orbit coupling, and its ions at that structure, its Hartree–Fock orbitals and its dipole in small fields, in PySCF, 5 runs (1 to 6 atoms): 20 to 3,222 s each on 4 vCPUs (AMD EPYC).", "CCSD(T) in a quadruple-zeta basis, in PySCF, 18 runs (4 to 6 atoms): 543 to 4,978 s each on 16 vCPUs (AMD EPYC, Intel Xeon).", "search over the ions' shapes, conformers and spins, with the learned potential OrbMol-v2, 3 runs (4 to 6 atoms): 28 to 50 s each on 4 vCPUs (AMD EPYC).", "ωB97X-D3(BJ) relaxations of a cation, with its vibrations, and its single points in four functionals and with spin–orbit coupling, in PySCF, 5 runs (1 to 6 atoms): 14 to 2,088 s each on 4 vCPUs (AMD EPYC, Intel Xeon).", "ωB97X-D3(BJ) relaxations of an anion, with its vibrations, and its single points in four functionals and with spin–orbit coupling, in PySCF, 5 runs (1 to 6 atoms): 13 to 2,856 s each on 4 vCPUs (AMD EPYC, Intel Xeon).", "CCSD(T) in a quadruple-zeta basis, in PySCF, 6 runs (1 to 2 atoms): 6 to 10 s each on 4 vCPUs (AMD EPYC).", "a repeat of a neutral's Hartree–Fock orbitals, in PySCF (6 atoms): 12 s on 16 vCPUs (AMD EPYC)."]}